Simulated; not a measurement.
{"property": "charge levels of a point defect", "host": "In₀.₅Ga₀.₅As, with In and Ga in alternate (001) planes (the real alloy is mostly random)", "formula": "InGaAs2", "space_group": "P-4m2", "defect": "Si on a site of In", "symbol": "Si_In", "method": "The defects' values and the gaps are calculated by DFT, and not measured. The main ones are the hybrid HSE06's, with r²SCAN's beside them where those were obtained. The program is the DFT code, a plane-wave PAW code, at 420 eV, with one mean-value k-point in each supercell. In every functional the cell is held at r²SCAN's lattice, and the host's sites and the distances between them are r²SCAN's. At each charge r²SCAN relaxed many starts in the small cell (sites, bonds made or broken, spins and random moves), and the best of those in the main cell. HSE06 then relaxed the best few at the charges that might be stable, with further starts where a carrier might settle on one atom. In the main cell the lowest states' energies add r²SCAN's change from that k-point to a 2×2×2 mesh. Charged cells have Kumagai and Oba's correction (Phys. Rev. B 89, 195205), by our own code, with the static permittivity. Band edges are the perfect crystal's in the same functional, a hybrid's from a coarse mesh plus r²SCAN's change to a fine one, and they aren't shifted to the measured gap. As a check of the size, r²SCAN's lowest structures were relaxed again in the large cell. There is no spin–orbit coupling, dispersion term or vibrational energy. Each run's spin is collinear and fixed. Open shells with no net spin were tried only on dangling bonds in a covalent crystal, or where some moments had turned over by themselves. Holes on separate anions were mostly tried only with parallel spins, so their net spin is undecided.", "known_error": "Against 60 measured levels of pairs, most of them in Si and none a deep one in an oxide, this method's HSE06 missed by 0.09 eV on average and by at most 0.42, so close levels or spins may be in the wrong order, and 14 of the 60 came out metastable or at or beyond a band's edge. Against 18 measured binding energies HSE06 missed by 0.21 eV on average and by at most 0.74, nearly always binding too strongly. Other functionals' values weren't checked against measurements. Levels in wide-gap oxides and nitrides are probably less sure, since they move with the share of exact exchange. The large cell moved about 95% of r²SCAN's levels and bindings by 0.09 eV or less, though it tends to move a layered host's further. Searching 61 defects again, with three times the random moves, found a lower state in HSE06 for 5 of them, by 0.2 to 0.5 eV, and at 7 of 183 stable charges.", "definitions": "Each charge has the lowest sites, shape and spin that were found for it, so a level may join states on unlike sites. Levels are thermodynamic. Stable charges, structures and unlabelled values are HSE06's. A level at or just beyond an edge is of a localised state, and may lie inside the real gap, above all where HSE06's is too narrow. Another functional's values are for the same charges, from its own valence band, and may lie outside its own gap. They're left out where no such state was obtained in it, or its lowest isn't counted. A state isn't counted if a carrier has over 30% of its weight spread on the far half of the atoms, so shallow, hydrogen-like levels are missing, and such a donor or acceptor shows as charged across the gap. Nor is one in which the host breaks down at an extreme charge, by joining its anions with more holes than the parts bring or by further atoms leaving their sites, though most that have a milder charge's shape do count, as do most pairs with v_O at +2. Such states weren't searched in full. A state's energy is its cell's less the perfect cell's, with its electrons exchanged at the valence band's top and no reservoir for its atoms. Its nearest atoms are in Å from its middle. An atom's moment is the spin in its share of the cell, which can be a neighbour's dangling bond's. A small v is a vacancy.", "notes_with_values_in_HSE06_unless_they_name_another_method": [], "band_gap_eV": {"HSE06": 0.63, "r2SCAN": 0.29}, "stable_charges_in_HSE06": [1], "charge_transition_levels": [], "states": [{"method": "HSE06, with r²SCAN's change to the finer mesh in its energy", "charge": 1, "stable_for_fermi_levels_eV": [0.0, 0.63], "net_spin_μB": 0, "structure": "One Si lies on a 4-fold site of In, with 4 As at 2.41 Å.", "energy_eV": {"HSE06": 4965.545}, "of_which_Kumagai_Oba_correction_eV": 0.056, "nearest_atoms": ["Si 0.00 0.00 0.00", "As 0.00 -1.92 1.46", "As 1.92 0.00 -1.46", "As -1.92 0.00 -1.46", "As 0.00 1.92 1.46"]}], "search": {"charges_tried": [-1, 0, 1, 2, 3], "r2SCAN_relaxations_in_the_small_cell": 225, "r2SCAN_relaxations_in_the_main_cell": 9, "HSE06_relaxations": 1}, "host_crystal": {"lattice": "relaxed in r²SCAN", "primitive_cell_Å": ["4.1527 0.0000 0.0000", "0.0000 4.1527 0.0000", "0.0000 0.0000 5.9236"], "atoms_Å": ["In 0.0000 0.0000 0.0000", "Ga 2.0764 2.0764 2.9618", "As 0.0000 2.0764 1.5987", "As 2.0764 0.0000 4.3249"], "static_permittivity_in_r2SCAN_xx_yy_zz": [13.7, 13.7, 13.3], "supercells": {"small": {"atoms": 64, "nearest_image_Å": 11.7}, "main": {"atoms": 216, "nearest_image_Å": 17.6, "matrix": [[3, -3, 0], [3, 3, 0], [0, 0, 3]], "k_point": [0.23, -0.23, -0.25]}, "large": {"atoms": 408, "nearest_image_Å": 24.2}}}, "run_times": ["search of many r²SCAN relaxations, four at a time, in the small cell, 5 runs (64 atoms): 751 to 2,157 s each on 16 vCPUs (AMD EPYC).", "r²SCAN relaxation, in the main cell, 10 runs: 7 to 21 s each on one H100.", "HSE06 band edges, in the primitive cell (4 atoms): 13 s on 32 vCPUs (AMD EPYC).", "r²SCAN band edges, in the primitive cell, 2 runs (4 atoms): 5 to 14 s each on 32 vCPUs (AMD EPYC).", "HSE06 relaxation, in the main cell, 2 runs: 20 to 21 s each on one H100.", "r²SCAN single point, in the main cell on 2×2×2 k-points, 4 runs: 12 to 13 s each on one H100.", "r²SCAN single point, in the main cell: 6 s on one H100.", "r²SCAN relaxation, in the large cell, 2 runs: 15 to 17 s each on one H100."]}